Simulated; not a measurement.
{"formula": "Y3Al5O12", "space_group": "Ia-3d", "property": "point defect", "of": {"defect": "interstitial Al"}, "method": {"name": "DD-RSH-CAM supercell at one k-point, with the atoms relaxed from where r²SCAN left them after a search in PBEsol, and corrected for its size, with r²SCAN's changes of energy in a larger supercell of 160 atoms", "program": "VASP 6.6.1, with our DFT code for the band gap and the permittivities, and pydefect 0.10.1 for the correction", "known_error": "This sort of defect wasn't checked systematically, but donors' levels deeper than 0.1 eV were 0.4 eV from measured ones on average, and anion vacancies' 0.2 eV; those tests had no larger supercell and no relaxation in the hybrid."}, "notes": ["Each charge's spin was chosen in PBEsol, at a k-point that splits degenerate levels, so a higher one may be the true one. Only its likeliest places were calculated, so a lower one may have been missed. Only the nearest neighbours are listed, so longer bonds may be left out.", "The remaining notes are on the crystal's structure and ground state.", "The gap in r²SCAN is typically 20 to 30% too narrow, by our tests."], "caution": "Some of these results are doubtful; see the notes after them.", "values": {"host_band_gap_eV": 8.15, "stable_charges": [3, 2, 1, 0], "further_charges_may_be_stable": true, "transition_levels": [{"charges": "+3/+2", "above_valence_band_eV": 6.5, "below_conduction_band_eV": 1.65}, {"charges": "+2/+1", "above_valence_band_eV": 6.61, "below_conduction_band_eV": 1.53}, {"charges": "+1/0", "above_valence_band_eV": null, "below_conduction_band_eV": null}], "capture_of_a_carrier": {"charge_before": 2, "captures": "hole", "zero_phonon_line_eV": 6.5, "relaxation_energy_eV": 2.37, "mean_phonon_energy_meV": 59, "huang_rhys_factor": 40.3, "classical_barrier_to_nonradiative_capture_eV": 1.8, "emission_peak_if_radiative_eV": 4.13, "emission_width_at_300_K_eV": 0.97}}, "structure": {"cell": {"a": 12.01}, "sites": [["Y", "24c", 0.125, 0, 0.25], ["Al", "16a", 0, 0, 0], ["Al", "24d", 0.375, 0, 0.25], ["O", "96h", 0.0307, 0.0504, 0.6489]], "relaxed_in": "r²SCAN", "starting_structure": "a measured one from the Crystallography Open Database"}, "ground_state": {"method": "r²SCAN", "program": "our DFT code", "energy_above_hull_meV_per_atom": 0, "magnetic_order": "none"}, "notes_on_the_results": {"notes": ["Charges from +3 to +1 were calculated, in a supercell of 80 atoms whose images lie 10.4 Å apart. There, at one mean-value k-point, away from Γ, VASP relaxed 13 defect structures with PBEsol, and then, with r²SCAN, the best at each charge that the defect held. A relaxation stops, often at its first step in the second functional, once it is predicted to gain under 4 meV more in the first or 8 meV in the second, and that gain is counted. One that runs out of steps may have up to 50 meV left. The size correction (after Kumagai and Oba) uses a static permittivity of 11.1.", "VASP then relaxed the perfect cell and three of the defect's structures in DD-RSH-CAM, on the same lattice. The perfect cell's atoms moved by up to 0.02 Å, which gained 0.06 eV, and the defect's structures were given the same moves beforehand. The valence-band top is the perfect cell's highest level, moved by r²SCAN's step from its k-point to the true top. The gap of 8.15 eV is DD-RSH-CAM's by our DFT code on r²SCAN's structure, plus the 0.04 eV by which relaxing widened it at the cell's k-point. DD-RSH-CAM's share of exact exchange falls from 100% at short range to 29% at long range, which is the inverse of the crystal's electronic permittivity, and is half way between at 0.3 Å.", "With r²SCAN, VASP also relaxed the states that are stable or nearly so in a larger supercell, of 160 atoms whose images lie 12.0 Å apart, and corrected them likewise. That changed their energies by −0.12 eV at +3, −0.19 eV at +2 and −0.06 eV at +1. DD-RSH-CAM wasn't run in that cell, and its energies at those charges are given the same changes. A still larger cell might move a level by up to as much again, either way.", "As the Fermi level rises through the gap, the defect's charge goes from +3 to +2, then +1, then 0. (+3/+2) lies 6.50 eV above the valence-band top and 1.65 eV below the conduction-band bottom. (+2/+1) lies 6.61 eV above the valence-band top and 1.53 eV below the conduction-band bottom. (+1/0) isn't settled: at a charge of 0, its electron might trap itself in so polar a crystal, and no distortion that would trap it was calculated. It isn't known whether the defect can turn negative.", "Counting from the valence-band top, the study from r²SCAN's energies, in HSE06's gap of 6.3 eV, has (+3/+2) at 5.07 eV; (+2/+1) at 5.38 eV; (+1/0) not settled. That puts (+3/+2) 1.18 eV and (+2/+1) 0.88 eV below HSE06's conduction-band bottom.", "At a charge of +3, it has 4 O at 1.69 to 1.80 Å, and one Al atom has moved 1.2 Å away from it. At a charge of +2, with one unpaired electron and 53% of the atoms' spin on one Y, it has 4 O at 1.78 to 1.90 Å, and one Al atom has moved 0.7 Å away from it. At a charge of +1, it has 3 O at 1.77 to 1.87 Å, and one Al atom has moved 0.9 Å away from it.", "The defect's own relaxation in DD-RSH-CAM gained 0.06 eV at +3, 0.07 eV at +2 and 0.06 eV at +1.", "At a charge of +2 the defect can capture a hole from the valence-band top, which frees 6.50 eV. The atoms then move, by 5.9 amu^½ Å in mass-weighted distance, and give 2.37 eV to phonons, so the emission peaks at 4.13 eV. Of that relaxation, 0.52 eV is the correction for the cell's size, mostly for the ions' polarisation beyond it. The motion and its forces are only those within the cell. By the forces that set off that motion, the phonons' mean energy is 59 meV, and so the Huang–Rhys factor is 40. That makes the band 0.88 eV wide at half its height in the cold, and 0.97 eV at 300 K. The two states' parabolas cross 1.8 eV up, which is the classical barrier to capture without light. Any error in DD-RSH-CAM's gap passes into these energies. Stiff modes rule the phonons' mean energy, so the Huang–Rhys factor is a lower bound. This hybrid's light wasn't checked against measurement.", "The charge +2 is stable by only 0.06 eV, which is within this method's error, so it may not be stable at all. In our tests on nine oxides of Zn, Cd or main-group metals, DD-RSH-CAM's gap was always wider than the measured one, by 0.7 eV on average. So this gap may be too wide, and levels may lie nearer one edge or both than is given."]}, "run_times": {"this_property": ["Our DFT code, r²SCAN DFPT permittivity and Born charges with their ground state (80 atoms, 3×3×3 k-mesh, further k-points of its own for the field's response): 52 s on 16 vCPUs (Intel Xeon).", "Our DFT code, RPA@r²SCAN dielectric matrix at one q-point with its ground state (80 atoms, 1 k-point, 3,614 empty bands, 100 eV screening cutoff): 3.1 min on 16 vCPUs (AMD EPYC).", "Our DFT code, DD-RSH-CAM single point (80 atoms, 2×2×2 k-mesh): 2.1 min on 16 vCPUs (AMD EPYC).", "Our DFT code, DD-RSH-CAM's screened stand-in single point with band energies (80 atoms, 2×2×2 k-mesh, bands at 1 k-point): 2.2 min on 32 vCPUs (AMD EPYC).", "Our DFT code, r²SCAN single point (80 atoms, 3×3×3 k-mesh): 9 s on 16 vCPUs (AMD EPYC).", "Our DFT code, HSE06 single point with band energies (80 atoms, 2×2×2 k-mesh, bands at 1 k-point): 2.5 min on 32 vCPUs (AMD EPYC).", "Our DFT code, r²SCAN single point with band energies (80 atoms, 3×3×3 k-mesh, bands at 4 k-points): 14 s on 16 vCPUs (AMD EPYC).", "Our DFT code, r²SCAN DFPT Γ-point phonons, permittivity and Born charges with their ground state (80 atoms, 3×3×3 k-mesh, further k-points of its own for the field's response): 4.8 min on 16 vCPUs (AMD EPYC).", "pydefect, finite-size charge corrections, 24 runs: 2 to 3 s each on 4 vCPUs, summing to 50 s.", "Its runs, timed or not, include those on the perfect crystal, and the semilocal search for the defect's structures."]}}